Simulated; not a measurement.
{"formula": "IrPtGe2", "space_group": "P2_1/m", "property": "orbital make-up of the electronic states", "method": {"name": "r²SCAN, with Löwdin's projections of the states", "program": "our DFT code", "known_error": "In our tests on 61 crystals, our DFT code and VASP agreed within 0.05 eV on a centre and 1 point on a share nine times in ten, but another choice of orbitals often changes a share by 10 to 60% of itself, and typically moves a centre by 0.1 eV, or by 0.3 for an early metal's d and 0.7 for a metal's p."}, "notes": ["Our DFT code projects the states on free atoms' orbitals, made orthogonal by Löwdin's method, and our own script averages over energy, so counts and shares are approximate.", "A shell's centre is the mean energy of the middle 80% of its filled states, over all its element's atoms, and its marks are the means around their 10% and 90% points. Its count includes its share of the bonds, so a formally empty shell has one too.", "Energies are from the Fermi level, and states are counted down to −12 eV, or −17 for Ge 4s and Ge 4p. A shell may have gaps between its marks, so its centre is a mean and needn't be a level. Weight in a distant band can pull a mark far out, and the centre too.", "Densities of states are of both spins, and are converged to about 5%, except beside narrow peaks and in dips. Those at the Fermi level are averaged over about 0.1 eV, so beside a steep edge they take in its tail.", "The rest of the states lies in shells that aren't named, such as most elements' outer s, or in no orbital, as between the atoms. Most metals' empty p shells aren't projected on, so their neighbours' counts and shares take in part of that weight.", "These states are calculated without spin–orbit coupling, which would split Ir 5d and Pt 5d."], "values": {"filled_shells": {"Ir 5d": {"electrons_per_atom": 8.1, "centre_eV": -3.29, "lower_mark_eV": -6.3, "upper_mark_eV": -1.2}, "Pt 5d": {"electrons_per_atom": 8.9, "centre_eV": -4.16, "lower_mark_eV": -6.5, "upper_mark_eV": -2.0}, "Ge 4s": {"electrons_per_atom": 1.4, "centre_eV": -9.49, "lower_mark_eV": -11.8, "upper_mark_eV": -3.5}, "Ge 4p": {"electrons_per_atom": 2.7, "centre_eV": -4.48, "lower_mark_eV": -8.2, "upper_mark_eV": -1.1}}, "states_at_the_fermi_level_per_eV_per_atom": 0.14, "mean_states_per_eV_per_atom_in_ranges_from_the_fermi_level": {"−1.5 to 0 eV": 0.45, "−0.3 to 0 eV": 0.16, "0 to 0.3 eV": 0.14, "0 to 1.5 eV": 0.28}, "shares_at_the_fermi_level_percent": {"Ge 4p": 39, "Ir 5d": 29, "Pt 5d": 17, "Ge 4s": 8, "the rest": 7}, "states_at_the_fermi_level_per_eV_per_atom_of_its_element": {"Ir 5d": 0.16, "Pt 5d": 0.094, "Ge 4s": 0.023, "Ge 4p": 0.11}}, "structure": {"cell": {"a": 5.542, "b": 3.686, "c": 6.249, "beta": 90.46}, "sites": [["Ir", "2e", 0.0023, 0.25, 0.2013], ["Pt", "2e", 0.5012, 0.25, 0.2956], ["Ge", "2e", 0.2985, 0.25, 0.9137], ["Ge", "2e", 0.8224, 0.25, 0.5816]], "relaxed_in": "r²SCAN", "starting_structure": "a calculated one from the Open Quantum Materials Database"}, "ground_state": {"method": "r²SCAN", "program": "our DFT code", "energy_above_hull_meV_per_atom": 0, "magnetic_order": "none"}, "notes_on_the_results": {"notes": ["Within 1.5 eV of the Fermi level the density of states, per eV and atom and averaged over about 0.1 eV, is highest (0.75) at −1.30 eV. Within 1.5 eV of the Fermi level it is lowest (0.14) at +0.10 eV."]}, "run_times": {"this_property": ["Our DFT code, r²SCAN single point with density of states (8 atoms, 420 k-points, 2,376-point k-mesh for the density of states): 38 s on 16 vCPUs (AMD EPYC)."]}}